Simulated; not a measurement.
{"formula": "C13H16BNO2", "space_group": "C2/c", "property": "refractive index and optical absorption", "method": {"name": "r²SCAN+rVV10 by independent particles, moved to HSE06's gap, without excitons, local fields, phonons or spin–orbit coupling", "program": "dft", "known_error": "In our tests on three crystals of molecules or rare-gas atoms the refractive index was 6 to 9% too high, partly because their relaxed cells are denser than the measured ones."}, "notes": ["Local fields, which are strong in a molecule or a molecular ion, would lower the index most along its bonds, and can halve the birefringence, though they hardly changed a carbonate's.", "The onsets rest on HSE06's gap, which is too narrow in such crystals, and leave out excitons, which lower a real edge and so take back much of that error, or reverse it. In our two tests, that gap lay 0.3 and 0.4 eV above the measured edge of absorption.", "Coordinates of k are in the reciprocal axes of the conventional cell.", "The remaining notes are on the crystal's structure and ground state.", "In a crystal of molecules, the gap in r²SCAN+rVV10 was typically 35 to 45% narrower than by G₀W₀ in our tests."], "values": {"refractive_index_at_long_wavelengths": 1.67, "electronic_permittivity": 2.79, "refractive_index_at_589_nm": 1.71, "refractive_index_at_589_nm_by_polarisation": {"at 9° from a": 1.52, "nearly perpendicular to the ab plane": 1.7, "along b": 1.89}, "birefringence_at_long_wavelengths": 0.318, "birefringence_at_589_nm": 0.366, "abbe_number": 25, "onset_of_direct_absorption_at_1_per_μm_eV": 4.74, "onset_above_band_gap_eV": 0.05, "onset_of_direct_absorption_at_10_per_μm_eV": 4.79, "direct_absorption_at_589_nm_per_μm": 0, "efficiency_of_an_ideal_solar_cell_0.5_μm_thick_by_direct_absorption_percent": 0.0}, "structure": {"cell": {"a": 10.851, "b": 13.241, "c": 10.042, "beta": 120.77}, "sites": [["C", "4e", 0, 0.0821, 0.25], ["C", "4e", 0, 0.2925, 0.25], ["C", "4e", 0, 0.8895, 0.25], ["C", "8f", 0.0755, 0.2381, 0.3887], ["C", "8f", 0.0763, 0.1336, 0.3905], ["C", "8f", 0.0786, 0.4283, 0.8213], ["C", "8f", 0.1014, 0.3622, 0.9548], ["C", "8f", 0.1917, 0.4063, 0.7785], ["H", "8f", 0.0343, 0.3872, 1], ["H", "8f", 0.0758, 0.2837, 0.9173], ["H", "8f", 0.1349, 0.2786, 0.4972], ["H", "8f", 0.1365, 0.0917, 0.4975], ["H", "8f", 0.1775, 0.4527, 0.6816], ["H", "8f", 0.1888, 0.3268, 0.7482], ["H", "8f", 0.2135, 0.3659, 0.0479], ["H", "8f", 0.2025, 0.0785, 0.1209], ["B", "4e", 0, 0.4098, 0.25], ["O", "8f", 0.0985, 0.4661, 0.3727], ["N", "4e", 0, 0.9779, 0.25]], "relaxed_in": "r²SCAN+rVV10", "starting_structure": "a measured one from the Crystallography Open Database"}, "ground_state": {"method": "r²SCAN+rVV10", "program": "dft", "energy_above_hull_meV_per_atom": 209, "magnetic_order": "none"}, "notes_on_the_results": {"notes": ["Every transition is moved up by 0.78 eV, which makes the least direct gap 4.72 eV, as in HSE06. The band gap in HSE06 is 4.69 eV, and without phonons nothing is absorbed between the two.", "The transition across r²SCAN+rVV10's least direct gap, at a point near k = (0.24, 0, −0.02), is weak: its Kane energy 2|p|²/m is 0.20 eV, as a mean over polarisations. The first transition at that point whose mean Kane energy is 1 eV or more lies 0.08 eV higher. But absorption is strong just above that gap, so the transition across the least direct gap doesn't describe the edge.", "Some polarisation reaches 1 per μm at 4.72 eV, and at 4.95 eV all of them do, a spread of 0.23 eV. The first polarisation lies at 43° from c and the last at 7° from a, 85° apart.", "Up to 12 eV, the mean ε₂, smoothed by 0.1 eV, has peaks of 5.6 at 5.0 eV, 2.8 at 6.0 eV, 1.8 at 8.7 eV and 1.4 at 9.6 eV.", "The remaining notes are on the crystal's structure and ground state.", "Its volume ends 7% smaller than in the measured structure from which it began. The calculation leaves out thermal and zero-point expansion."]}, "run_times": {"this_property": ["HSE06 single point with band energies (66 atoms, 12 k-points, bands at 5 k-points): 22 s on 16 vCPUs (AMD EPYC).", "r²SCAN+rVV10 single point with independent-particle optics (66 atoms, 32 k-points, 242 bands, k·p interpolation between the k-points): 34 s on 16 vCPUs (AMD EPYC).", "r²SCAN+rVV10 single point with independent-particle optics (66 atoms, 32 k-points, 1 k-point for the optics, 98 empty bands): 41 s on 16 vCPUs (AMD EPYC).", "Together these used 26 vCPU-minutes."]}}